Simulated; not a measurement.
{"formula": "Tl2NbOCl5", "space_group": "I4mm", "property": "spin–orbit splittings at the band edges", "method": {"name": "r²SCAN with spin–orbit coupling", "program": "dft", "known_error": "In our tests on 11 semiconductors with no atom heavier than tellurium, r²SCAN's split-off energies were typically 5% under the measured ones (in Carrier and Wei, arXiv:cond-mat/0403409), while its gaps are usually too narrow, and its spin splittings have had only one test against measurement (Sakano et al., arXiv:1205.3005)."}, "notes": ["The bands, and so the gap, were made self-consistent with spin–orbit coupling, with no atom moved.", "Coordinates of k are in the reciprocal axes of the conventional cell.", "The remaining notes are on the crystal's structure and ground state.", "The gap of a halide in r²SCAN+rVV10 is typically 25 to 35% too narrow, by our tests."], "structure": {"cell": {"a": 6.793, "c": 9.865}, "sites": [["Tl", "4b", 0, 0.5, 0], ["Nb", "2a", 0, 0, 0.2311], ["O", "2a", 0, 0, 0.0565], ["Cl", "2a", 0, 0, 0.498], ["Cl", "8c", 0.2494, 0.2494, 0.2578]], "relaxed_in": "r²SCAN+rVV10", "starting_structure": "a calculated one from the Alexandria database"}, "values": {"r²SCAN_gap_without_the_coupling_eV": 2.16, "r²SCAN_gap_with_the_coupling_eV": 2.15, "valence_top_at": "zone-boundary point k = (0.5, 0.5, 0)", "conduction_bottom_at": "Γ", "valence_spin_splitting_meV": 0, "valence_spin_splitting_coefficient_α_eV_Å": "under 0.05", "conduction_spin_splitting_meV": 0, "conduction_spin_splitting_coefficient_α_eV_Å": "under 0.05"}, "ground_state": {"method": "r²SCAN+rVV10", "program": "dft", "energy_above_hull_meV_per_atom": 29, "magnetic_order": "none"}, "notes_on_the_results": {"notes": ["Without the coupling, neither edge is a threefold level that lies clear of the other bands, so no split-off energy is given.", "Spins at the valence edge: the band's two branches lie within 1 meV of each other. Near the zone-boundary point k = (0.5, 0.5, 0) they have no splitting that is linear in k, or one with a coefficient under 0.05 eV Å. The fit gives about 0.048, which is too small to be resolved here.", "Spins at the conduction edge: the band's two branches lie within 1 meV of each other. Near Γ they have no splitting that is linear in k, or one with a coefficient under 0.05 eV Å."]}, "run_times": {"this_property": ["r²SCAN single point, 2 runs (9 atoms): 13 s (200 k-points) and 14 s (75 k-points) on 4 vCPUs (Intel Xeon).", "r²SCAN single point with band energies, 2 runs (9 atoms, 75 k-points): 10 s (bands at 7 k-points) and 13 s (bands at 35 k-points) on 4 vCPUs (Intel Xeon).", "r²SCAN+SOC single point with band energies (9 atoms, 75 k-points, with a search for the band edges over many further k-points): 12 s on 16 vCPUs (AMD EPYC).", "Together these used 6.5 vCPU-minutes."]}}